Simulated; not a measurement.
{"formula": "SrLa2Au6", "space_group": "P6/mmm", "property": "Bader charges", "method": {"name": "r²SCAN, with Bader's analysis of the density", "program": "our DFT code", "known_error": "In our tests on over 100 crystals, our DFT code's and VASP's mean charges of an element differed by 0.01 e in the median, and by about 0.3 e at most, in perchlorates, where our DFT code's match a calculation with all the electrons."}, "notes": ["A Bader charge is not an oxidation state: in a salt it's usually smaller, and in an alloy it also counts how the atoms share the space.", "Our own script averages the atoms' charges, and gives any maximum of the density on a bond between two like atoms of a non-metal or metalloid to those atoms.", "Electrons between the atoms, as in an electride, count as an atom's unless the density has a maximum there.", "The values leave out spin–orbit coupling."], "structure": {"cell": {"a": 8.256, "c": 3.742}, "sites": [["Sr", "1a", 0, 0, 0], ["La", "2c", "1/3", "2/3", 0], ["Au", "6k", 0.3336, 0, 0.5]], "relaxed_in": "r²SCAN", "starting_structure": "a calculated one from the Alexandria database"}, "values": {"mean_charges_e": {"Sr": 1.44, "La": 1.68, "Au": -0.8}, "mean_basin_volumes_Å3": {"Sr": 18.2, "La": 21.8, "Au": 26.5}}, "ground_state": {"method": "r²SCAN", "program": "our DFT code", "energy_above_hull_meV_per_atom": 12, "magnetic_order": "none"}, "run_times": {"this_property": ["Our DFT code, r²SCAN single point with Bader charges (9 atoms, 468 k-points): 27 s on 4 vCPUs (AMD EPYC)."]}}